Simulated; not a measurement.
{"formula": "C20H14BN", "space_group": "P2_1", "property": "Bader charges", "method": {"name": "r²SCAN+rVV10, with Bader's analysis of the density", "program": "our DFT code", "known_error": "In our tests on over 100 crystals, our DFT code's and VASP's mean charges of an element differed by 0.01 e in the median, and by about 0.3 e at most, in perchlorates, where our DFT code's match a calculation with all the electrons."}, "notes": ["Sites are numbered by element in the order of the structure's list, and are given only where an element's atoms differ by 0.05 e or more.", "A Bader charge is not an oxidation state: in a salt it's usually smaller, and in an alloy it also counts how the atoms share the space.", "Our own script averages the atoms' charges, and gives any maximum of the density on a bond between two like atoms of a non-metal or metalloid to those atoms.", "The remaining notes are on the crystal's structure and ground state.", "In a crystal of molecules, the gap in r²SCAN+rVV10 was typically 35 to 45% narrower than by G₀W₀ in our tests."], "values": {"mean_charges_e": {"C": -0.06, "H": 0.05, "B": 2.1, "N": -1.57}, "charges_of_unlike_sites_e": {"C1": -0.03, "C2": -0.04, "C3": -0.04, "C4": 0.38, "C5": -0.04, "C6": 0.36, "C7": -0.01, "C8": 0.0, "C9": -0.08, "C10": -0.03, "C11": -0.74, "C12": -0.05, "C13": -0.67, "C14": -0.02, "C15": -0.06, "C16": -0.05, "C17": -0.02, "C18": -0.05, "C19": -0.06, "C20": -0.05}, "mean_basin_volumes_Å3": {"C": 11.2, "H": 6.4, "B": 2.8, "N": 12.5}}, "structure": {"cell": {"a": 8.046, "b": 6.235, "c": 13.313, "beta": 94.58}, "sites": [["C", "2a", 0.031, 0.0035, 0.2651], ["C", "2a", 0.0402, 0.1247, 0.6377], ["C", "2a", 0.0653, 0.772, 0.4112], ["C", "2a", 0.0766, 0.3548, 0.7858], ["C", "2a", 0.1005, 0.9626, 0.3618], ["C", "2a", 0.1146, 0.5759, 0.9349], ["C", "2a", 0.1125, 0.1609, 0.7357], ["C", "2a", 0.1657, 0.6122, 0.0324], ["C", "2a", 0.2201, 0.0016, 0.7831], ["C", "2a", 0.2564, 0.4589, 0.0953], ["C", "2a", 0.2887, 0.0245, 0.8788], ["C", "2a", 0.2998, 0.5, 0.1964], ["C", "2a", 0.3025, 0.261, 0.0502], ["C", "2a", 0.3915, 0.3499, 0.2566], ["C", "2a", 0.3915, 0.1117, 0.1103], ["C", "2a", 0.414, 0.5499, 0.628], ["C", "2a", 0.4387, 0.1508, 0.2129], ["C", "2a", 0.4436, 0.3917, 0.3588], ["C", "2a", 0.4602, 0.7467, 0.5852], ["C", "2a", 0.4652, 0.5026, 0.7263], ["H", "2a", 0.0479, 0.7, 0.8923], ["H", "2a", 0.0649, 0.1519, 0.23], ["H", "2a", 0.0685, -0.0253, 0.6015], ["H", "2a", 0.1208, 0.7382, 0.4864], ["H", "2a", 0.1377, 0.7672, 0.0635], ["H", "2a", 0.1848, 0.0801, 0.3982], ["H", "2a", 0.2429, 0.8602, 0.7383], ["H", "2a", 0.2645, 0.651, 0.2296], ["H", "2a", 0.3368, 0.4368, 0.5832], ["H", "2a", 0.3685, 0.8974, 0.9104], ["H", "2a", 0.408, 0.5431, 0.391], ["H", "2a", 0.4287, 0.9603, 0.0782], ["H", "2a", 0.419, 0.7848, 0.5077], ["H", "2a", 0.4312, 0.3513, 0.7595], ["B", "2a", 0.2479, 0.2219, 0.9381], ["N", "2a", 0.1467, 0.3867, 0.8847]], "relaxed_in": "r²SCAN+rVV10", "starting_structure": "a measured one from the Crystallography Open Database"}, "ground_state": {"method": "r²SCAN+rVV10", "program": "our DFT code", "energy_above_hull_meV_per_atom": 192, "magnetic_order": "none"}, "notes_on_the_results": {"notes": ["The remaining notes are on the crystal's structure and ground state.", "Its volume ends 5% smaller than in the measured structure from which it began. The calculation leaves out thermal and zero-point expansion."]}, "run_times": {"this_property": ["Our DFT code, r²SCAN+rVV10 single point with Bader charges (72 atoms, 60 k-points): 43 s on 16 vCPUs (AMD EPYC)."]}}